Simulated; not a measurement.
{"formula": "Sr2Mg17", "space_group": "P6_3/mmc", "property": "Bader charges", "method": {"name": "r²SCAN, with Bader's analysis of the density", "program": "our DFT code", "known_error": "In our tests on over 100 crystals, our DFT code's and VASP's mean charges of an element differed by 0.01 e in the median, and by about 0.3 e at most, in perchlorates, where our DFT code's match a calculation with all the electrons."}, "notes": ["A Bader charge is not an oxidation state: in a salt it's usually smaller, and in an alloy it also counts how the atoms share the space.", "Our own script averages the atoms' charges, and gives any maximum of the density on a bond between two like atoms of a non-metal or metalloid to those atoms.", "Electrons between the atoms, as in an electride, count as an atom's unless the density has a maximum there."], "caution": "Some of these results are doubtful; see the notes after them.", "structure": {"cell": {"a": 10.482, "c": 10.283}, "sites": [["Sr", "2b", 0, 0, 0.25], ["Sr", "2c", "1/3", "2/3", 0.25], ["Mg", "4f", "1/3", "2/3", 0.6026], ["Mg", "6g", 0.5, 0, 0], ["Mg", "12j", 0.3683, 0.0389, 0.25], ["Mg", "12k", 0.1656, 0.3312, 0.0201]], "relaxed_in": "r²SCAN", "starting_structure": "a measured one from the Crystallography Open Database"}, "values": {"mean_charges_e": {"Sr": 1.28, "Mg": null}, "mean_basin_volumes_Å3": {"Sr": 23.8, "Mg": 21.9}, "electrons_outside_the_atoms_per_formula_unit": null}, "ground_state": {"method": "r²SCAN", "program": "our DFT code", "energy_above_hull_meV_per_atom": 0, "magnetic_order": "none"}, "notes_on_the_results": {"notes": ["The density has maxima away from the nuclei, whose 6.65 electrons per formula unit belong to no atom.", "Some are so faint that a small change of the density could remove them. Mg has +0.24 e with them and about −0.15 without, so its charge is not settled.", "The basins leave out 14% of the cell, where the density is under 0.001 electrons per bohr³ or belongs to no atom."]}, "run_times": {"this_property": ["Our DFT code, r²SCAN single point with Bader charges (38 atoms, 5×5×5 k-mesh): 90 s on 16 vCPUs (AMD EPYC)."]}}